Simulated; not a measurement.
{"material": "amorphous Ge₁₁Te₇₁Se₁₈", "family": "infrared chalcogenide glasses", "design": {"base": "Te", "second": "Se", "second_percent": 18, "third": "Ge", "third_percent": 11, "fourth": null, "fourth_percent": 0}, "nominal_atomic_percent": {"Ge": 11.0, "Se": 18.0, "Te": 71.0}, "method": "One cell of this glass, which learned potentials quenched from the melt and DFT then relaxed. One cell's values scatter about the glass's. The melts were cooled under a load, which was chosen to bring six trial glasses near their measured densities. So fast a quench leaves more disorder than a real glass has, and the composition may really crystallise or unmix. VASP then calculated the cells in r²SCAN+rVV10 at one k-point, without spin. A cell counts as relaxed if no force is over 0.15 eV/Å. A learned potential proposes how the ions follow a strain or a field, and directions in which it slides are pinned. That can leave one cell's modulus a fifth too high. The moduli are Voigt's averages, an upper bound. Neighbours are counted within 0.4 Å of the sum of their covalent radii but not across four-membered rings, and their means are over the atoms. The mean bond length averages each kind of bond's median. The formation energy is from the elements' crystals and molecules, whose runs had their own cutoff and k-meshes, with no correction. The electrons' responses are plain r²SCAN's. The spectrum is of independent electrons on a finer mesh, with the empty bands raised by HSE06's shift. Tauc's line is fitted where α is 100,000 to 400,000 per cm. The index is at 1550 nm, from that spectrum alone. The index leaves out the defects' absorption, below the Tauc gap or under 0.25 eV in r²SCAN. A nearly gapless cell's index can be a fifth from the others'.", "check_against_measurements": {"summary": "Against measurements on chalcogenide films and glasses, this method's mean error, and its root-mean-square error in a change, were: density 3% low and 4% (32 cases, and 1 with no value); Young's modulus 14% low and 20% (32 cases); index 7% high and 11% (18 cases); dielectric constant κ 4% high and 24% (8 cases, and 2 with no value); Tauc gap 22% low and 29% (27 cases). Over amorphous materials of all sorts, they were 1% high and 2% for 50 bond lengths, and 1% high and 13% for 53 coordination numbers. Between like materials the Tauc gap did no better than predicting no change. There were too few cases to judge dielectric constant κ. No formation energy or thermal conductivity was compared.", "properties": {"density": {"bar": "met", "least_change_taken_as_resolved": "10%"}, "Young's modulus": {"bar": "missed, with an error in a change of 20%, against a bar of 13% and 44% for predicting no change", "least_change_taken_as_resolved": "22%"}, "refractive index": {"bar": "missed, with an error in a change of 11%, against a bar of 3.5% and 22% for predicting no change", "least_change_taken_as_resolved": "13%"}, "mean bond length": {"bar": "missed, with an error in a change of 2.7% among films, against a bar of 2% and 22% for predicting no change", "least_change_taken_as_resolved": "4%"}, "mean coordination number": {"bar": "missed, with an error in a change of 13% (15% among films), against a bar of 10% and 69% for predicting no change", "least_change_taken_as_resolved": "17%"}}, "failed": {"Tauc gap, between like materials": "an error in a change of 29%, against a bar of 9% and 24% for predicting no change"}}, "atoms_in_the_cell": {"Ge": 11, "Se": 18, "Te": 71}, "density_g_per_cm3": 5.292, "youngs_modulus_gpa": 19.06, "mean_coordination": 2.3, "mean_bond_length_angstrom": 2.662, "formation_energy_ev_per_atom": 0.042, "bulk_modulus_gpa": 12.818, "shear_modulus_gpa": 7.611, "failures": [], "structure_from_the_learned_potential": {"cubic_cell_side_angstrom": 15.027, "positions_angstrom": {"Ge": [[8.734, 13.216, 0.775], [0.282, 8.365, 1.469], [12.167, 12.655, 5.71], [5.237, 12.932, 8.039], [14.517, 9.858, 4.732], [13.537, 7.037, 13.205], [9.419, 11.068, 3.69], [11.549, 13.307, 13.526], [12.067, 12.842, 2.026], [7.105, 0.318, 10.225], [7.34, 11.705, 11.349]], "Se": [[13.465, 13.457, 3.874], [10.367, 14.511, 1.907], [12.611, 10.36, 6.06], [5.636, 11.233, 9.684], [14.961, 10.54, 2.456], [2.112, 7.996, 15.019], [13.278, 1.572, 0.156], [13.393, 13.058, 0.062], [0.291, 10.456, 12.708], [6.803, 7.219, 9.531], [13.224, 8.023, 0.35], [11.318, 10.627, 2.356], [12.286, 12.294, 11.494], [8.512, 13.78, 11.278], [7.618, 11.744, 2.256], [6.857, 14.671, 7.93], [9.798, 11.84, 14.164], [13.896, 7.569, 4.726]], "Te": [[2.986, 7.71, 9.152], [0.709, 1.291, 5.666], [12.93, 13.739, 7.955], [1.559, 1.591, 11.961], [7.044, 3.65, 7.253], [8.588, 1.864, 14.602], [4.627, 13.071, 2.49], [14.809, 4.802, 13.253], [0.264, 3.973, 2.82], [5.692, 9.316, 7.015], [14.536, 13.491, 11.625], [3.768, 10.721, 1.282], [14.286, 8.643, 11.245], [6.534, 3.758, 0.25], [7.817, 1.233, 3.918], [14.953, 1.216, 8.322], [3.474, 12.696, 11.802], [9.5, 10.023, 8.387], [8.624, 5.269, 5.733], [9.134, 7.275, 8.548], [4.75, 4.486, 3.947], [6.008, 11.164, 13.577], [11.017, 1.827, 5.602], [5.53, 11.795, 5.713], [9.417, 10.113, 11.137], [14.314, 1.4, 2.587], [6.883, 14.741, 14.837], [7.803, 3.949, 3.323], [4.508, 7.863, 4.978], [2.185, 3.908, 0.778], [3.04, 4.067, 6.361], [5.259, 0.634, 4.879], [3.864, 4.715, 12.347], [12.164, 5.495, 7.529], [7.391, 2.826, 10.901], [11.393, 4.087, 11.56], [8.761, 5.313, 14.604], [0.668, 7.448, 7.657], [1.786, 10.113, 6.069], [3.874, 2.062, 2.828], [8.924, 7.346, 2.247], [2.222, 12.973, 14.284], [10.963, 0.701, 8.101], [1.137, 7.002, 3.567], [2.097, 14.261, 2.457], [1.871, 6.409, 11.537], [2.666, 13.825, 8.414], [5.487, 8.861, 2.564], [13.078, 3.726, 5.602], [4.698, 0.678, 11.251], [10.619, 3.446, 2.316], [7.619, 6.068, 11.962], [1.776, 3.301, 9.068], [4.108, 1.732, 8.632], [9.595, 12.884, 5.56], [2.835, 10.056, 12.493], [9.515, 3.881, 9.459], [14.281, 5.539, 9.357], [12.584, 3.964, 0.032], [5.449, 7.11, 13.229], [11.025, 6.696, 12.5], [4.924, 5.517, 7.971], [1.078, 11.424, 8.408], [2.139, 0.733, 14.521], [10.848, 0.68, 12.807], [11.169, 5.961, 3.245], [8.786, 8.801, 4.717], [7.445, 9.013, 14.445], [3.524, 6.371, 1.565], [2.348, 14.063, 5.408], [13.776, 1.202, 11.62]]}}, "structure_relaxed_by_dft": {"cubic_cell_side_angstrom": 15.24, "positions_angstrom": {"Ge": [[8.797, 13.439, 0.89], [0.163, 8.406, 1.45], [12.251, 12.83, 5.751], [5.187, 13.003, 8.184], [14.699, 10.13, 4.697], [13.715, 7.07, 13.368], [9.478, 11.224, 3.748], [11.628, 13.447, 13.813], [12.134, 13.06, 2.138], [7.176, 0.143, 10.281], [7.289, 11.802, 11.539]], "Se": [[13.55, 13.716, 3.946], [10.402, 14.699, 2.099], [12.814, 10.558, 6.102], [5.577, 11.304, 9.889], [14.936, 10.602, 2.323], [1.975, 8.058, 15.175], [13.152, 1.497, 0.016], [13.464, 13.325, 0.181], [0.316, 10.546, 13.237], [6.887, 6.993, 9.613], [13.315, 7.947, 0.318], [11.42, 10.822, 2.458], [12.394, 12.372, 11.818], [8.566, 13.803, 11.344], [7.675, 11.858, 2.291], [6.821, 14.762, 7.98], [9.835, 12.045, 14.486], [14.257, 7.791, 4.912]], "Te": [[3.048, 7.504, 9.485], [1.212, 1.921, 5.454], [12.978, 13.978, 7.962], [1.897, 2.104, 12.397], [7.313, 3.72, 7.292], [8.761, 1.859, 14.742], [4.673, 13.218, 2.627], [14.916, 4.759, 13.393], [15.113, 4.159, 2.731], [5.826, 9.252, 7.196], [14.652, 13.563, 11.932], [3.68, 10.772, 1.695], [14.75, 8.737, 11.603], [6.75, 3.904, 0.425], [7.975, 1.428, 3.816], [15.192, 1.25, 8.578], [3.682, 12.892, 12.013], [9.489, 10.061, 8.72], [8.828, 5.502, 5.849], [9.311, 7.284, 8.815], [4.654, 4.604, 4.02], [5.966, 11.438, 13.827], [11.319, 2.072, 5.62], [5.474, 11.702, 5.913], [9.275, 10.107, 11.468], [14.588, 1.479, 2.344], [7.008, 14.982, 15.088], [7.866, 4.227, 3.405], [4.43, 7.864, 5.244], [2.023, 3.975, 0.944], [3.069, 3.88, 6.402], [5.493, 0.793, 4.785], [3.792, 4.226, 12.554], [12.265, 5.874, 7.541], [7.808, 2.601, 10.918], [11.894, 4.25, 11.282], [8.971, 5.308, 14.745], [0.827, 7.363, 7.811], [1.861, 10.941, 5.355], [3.953, 2.166, 2.786], [9.254, 7.574, 2.316], [2.3, 13.769, 14.292], [11.128, 0.804, 8.042], [1.106, 7.08, 3.537], [2.234, 14.568, 2.481], [2.131, 6.376, 11.967], [2.639, 13.822, 8.45], [5.375, 8.926, 2.838], [13.357, 3.945, 5.811], [4.847, 0.668, 11.411], [10.61, 3.737, 2.335], [7.676, 5.904, 12.311], [1.888, 3.128, 9.416], [4.195, 1.665, 8.794], [9.663, 12.986, 5.662], [2.909, 10.424, 13.168], [9.684, 3.926, 9.347], [14.217, 5.764, 9.499], [12.653, 3.932, 15.028], [5.733, 7.517, 13.402], [11.242, 6.699, 12.475], [5.166, 5.407, 8.289], [1.676, 11.207, 8.104], [3.27, 1.048, 14.711], [10.947, 0.596, 13.094], [11.448, 6.134, 3.36], [8.808, 8.92, 4.731], [7.432, 9.217, 14.765], [3.372, 6.369, 1.46], [2.096, 14.549, 5.316], [14.004, 0.91, 11.095]]}}, "run_times": ["melt and quench on a learned NEP in LAMMPS, and an anneal on PET-MAD-S 1.6, 6 runs (100 atoms): 720 to 856 s each on 4 vCPUs (AMD EPYC).", "r²SCAN+rVV10 relaxation in VASP, 6 runs (100 atoms): 771 to 2,138 s each on 16 vCPUs (AMD EPYC, Intel Xeon).", "a step, with no result, 4 runs: 117 to 9,683 s each on 16 vCPUs (AMD EPYC, Intel Xeon).", "r²SCAN+rVV10 elastic constants in VASP, 6 runs (100 atoms): 1,116 to 2,487 s each on 16 vCPUs (AMD EPYC, Intel Xeon).", "HSE06 levels in VASP, 4 runs (100 atoms): 182 to 342 s each on 16 vCPUs (AMD EPYC, Intel Xeon).", "r²SCAN optical spectrum in VASP, 4 runs (100 atoms): 565 to 1,381 s each on 16 vCPUs (AMD EPYC, Intel Xeon)."]}